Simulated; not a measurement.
{"formula": "LiAmTi2O6", "space_group": "Pmc2_1", "property": "orbital make-up of the electronic states", "method": {"name": "r²SCAN, with Löwdin's projections of the states", "program": "our DFT code", "known_error": "In our tests on 61 crystals, our DFT code and VASP agreed within 0.05 eV on a centre and 1 point on a share nine times in ten, but another choice of orbitals often changes a share by 10 to 60% of itself, and typically moves a centre by 0.1 eV, or by 0.3 for an early metal's d and 0.7 for a metal's p."}, "notes": ["Our DFT code projects the states on free atoms' orbitals, made orthogonal by Löwdin's method, and our own script averages over energy, so counts and shares are approximate.", "A shell's centre is the mean energy of the middle 80% of its filled states, over all its element's atoms, and its marks are the means around their 10% and 90% points. Its count includes its share of the bonds, so a formally empty shell has one too.", "What a shell has below the lowest energy that is counted, as in the 2s bands of N, O and F, is left out, so its count can be short.", "Energies are from the valence-band top, and states are counted down to −12 eV. A shell may have gaps between its marks, so its centre is a mean and needn't be a level. Weight in a distant band can pull a mark far out, and the centre too.", "In reality the 5f states of Am are much changed by spin–orbit coupling and by correlation, which are left out, so their figures are only a rough guide.", "The shares of the highest filled and the lowest empty state are means over any states that are degenerate with them. Those within 0.3 eV can differ, since a flatter band nearby can outweigh that state.", "The rest of the states lies in shells that aren't named, such as most elements' outer s, or in no orbital, as between the atoms. Most metals' empty p shells aren't projected on, so their neighbours' counts and shares take in part of that weight.", "The d shell of Am is wide enough to take in part of the neighbours' states, so its weight in the filled states can be too high.", "The remaining notes are on the crystal's structure and ground state.", "Nearly all the compounds of Am from which the hull is built are copies of like elements' compounds, so a missing competing phase is likelier than usual.", "A partly filled 5f shell has several states in r²SCAN, and a calculation can end in one that is up to 0.1 eV per atom above the lowest, with another gap and another ranking of the magnetic orders. In our tests against measurement, r²SCAN bound trivalent americium too weakly, by about 0.8 eV for each Am atom, and tetravalent by 0.4. So it can make americium divalent where it really isn't.", "The ground state's moments on americium are the spins alone, without the orbital moments that spin–orbit coupling brings. In trivalent americium, the usual kind, the orbital moment cancels the spin, so americium may really have no moment.", "r²SCAN puts the filled 5f levels of americium too high and the empty ones too low, so the real gap may be much wider than r²SCAN's, as it was by 1.5 to 2 eV in our tests of three dioxides.", "With spin–orbit coupling a gap in r²SCAN is usually too narrow, so it needn't be nearer the real one than the gap without.", "r²SCAN can choose the wrong magnetic order, or give one to a crystal that really has none."], "structure": {"cell": {"a": 7.623, "b": 5.313, "c": 5.499}, "sites": [["Li", "2a", 0, 0.2095, 0], ["Am", "2b", 0.5, 0.2383, 0.0781], ["Ti", "4c", 0.2342, 0.2617, 0.5981], ["O", "2a", 0, 0.1549, 0.6257], ["O", "2b", 0.5, 0.3268, 0.6409], ["O", "4c", 0.2155, 0.438, 0.936], ["O", "4c", 0.2971, 0.0433, 0.3442]], "relaxed_in": "r²SCAN", "starting_structure": "a guess, made by putting other elements into another crystal's structure, with its cell estimated from like compounds, by learned potentials and a fit to DFT's volumes"}, "values": {"filled_shells": {"Am 6d": {"electrons_per_atom": 1.1, "centre_eV": -4.72, "lower_mark_eV": -6.1, "upper_mark_eV": -2.7}, "Am 5f": {"electrons_per_atom": 6.2, "centre_eV": -0.6, "lower_mark_eV": -2.6, "upper_mark_eV": -0.1}, "Ti 3d": {"electrons_per_atom": 2.0, "centre_eV": -4.87, "lower_mark_eV": -6.0, "upper_mark_eV": -3.1}, "O 2p": {"electrons_per_atom": 4.9, "centre_eV": -4.03, "lower_mark_eV": -5.8, "upper_mark_eV": -2.5}}, "shares_within_0.3_eV_of_the_valence_band_top_percent": {"Am 5f": 89, "O 2p": 7, "Ti 3d": 2, "Am 6d": 1, "the rest": 1}, "shares_within_0.3_eV_of_the_conduction_band_bottom_percent": {"Am 5f": 86, "O 2p": 8, "Ti 3d": 4, "Am 6d": 1, "the rest": 2}, "shares_of_the_highest_filled_state_percent": {"Am 5f": 84, "O 2p": 11, "Ti 3d": 2, "Am 6d": 2, "the rest": 1}, "shares_of_the_lowest_empty_state_percent": {"Am 5f": 89, "O 2p": 4, "Ti 3d": 4, "Am 6d": 1, "the rest": 2}}, "ground_state": {"method": "r²SCAN", "program": "our DFT code", "energy_above_hull_meV_per_atom": 15, "magnetic_order": "antiferromagnetic"}, "run_times": {"this_property": ["Our DFT code, r²SCAN single point with density of states (20 atoms, 144 k-points, 880-point k-mesh for the density of states, spin-polarised): 6.3 min on 16 vCPUs (Intel Xeon)."]}}